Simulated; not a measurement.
{"series": "On surfaces of GaF₃, a metal atom takes 2 hfac in exchange for the surface's halide", "what_changes": "the face or the site", "about": "These values are gathered from the members' own records, and the series may have further members that aren't given here. A pair of members is compared in the methods that have both. The methods disagree on it if two put it in opposite orders, each by more than any stated margin, and it's otherwise too close to tell if one is within that margin. Signs are counted likewise. A percentage is null where the mean size is within the margin. Agreement between methods doesn't show that they're right.", "quantities": [{"quantity": "the energy to take up the last ligand from its acid, in eV", "methods_and_checks": ["A model of a step in thermal atomic layer etching. Materials and reagents are varied systematically, so this pair needn't be a known or workable etch. Each value is the energy of its equation's right side less the left, so a large positive one is a very unfavourable step. What isn't in square brackets is a gas. Each gas is the one written molecule, though some would condense or form dimers, as those of Al and Ga do strongly. Plane-wave PAW DFT, with no zero-point terms. Learned potentials proposed the structures, r²SCAN+rVV10 converged them, and any other method is a single point on those. RPBE has no dispersion term, so can put a state that dispersion binds, as it does a large adsorbed molecule, far too high. This sort missed our check against the temperatures at which chlorosilanes and TiCl₄ begin to etch fluoride powders, which tests only an order. Over 17 cases, the energy of an atom's whole removal from one flat face in r²SCAN+rVV10 put 28 of 38 like pairs (74%) in the measured order, where the mark was 75% and chance gives 50%. Those cases rest on seven slabs, and no other ligand or sort of surface was tested. With two or more ligands on the atom, one search alone can miss a far lower form. "], "members": [{"member": "GaF₃(01-12) at its fivefold site", "note": "[Ga with 1 hfac] + Hhfac → [Ga with 2 hfac] + HF. hfac is hexafluoroacetylacetonate. By a learned potential, the surface with 2 hfac on its Ga atom and 2 F fewer is metastable by about 1.6 eV.", "r²SCAN+rVV10": 0.64, "HSE06-D3(BJ)": 0.89, "rev-vdW-DF2": 0.87, "RPBE": 2.25, "ωB97M-V": 0.52}, {"member": "GaF₃(01-12) at its sixfold site", "note": "[Ga with 1 hfac] + Hhfac → [Ga with 2 hfac] + HF. hfac is hexafluoroacetylacetonate. By a learned potential, the surface with 2 hfac on its Ga atom and 2 F fewer is metastable by about 1.0 eV.", "r²SCAN+rVV10": 0.02, "HSE06-D3(BJ)": 0.42, "rev-vdW-DF2": 0.31, "RPBE": 1.81, "ωB97M-V": 0.05}, {"member": "GaF₃(01-12) with one added GaF₃ unit", "note": "[Ga with 1 hfac] + Hhfac → [Ga with 2 hfac] + HF. With 2 hfac, the Ga atom has moved 2.2 Å from its site. hfac is hexafluoroacetylacetonate.", "r²SCAN+rVV10": -0.76, "HSE06-D3(BJ)": -0.62, "rev-vdW-DF2": -0.54, "RPBE": 0.09, "ωB97M-V": -0.74}, {"member": "amorphous GaF₃", "note": "[Ga with 1 hfac] + Hhfac → [Ga with 2 hfac] + HF. hfac is hexafluoroacetylacetonate. Its own record lists a doubt.", "r²SCAN+rVV10": -0.06, "HSE06-D3(BJ)": 0.2, "rev-vdW-DF2": 0.27, "RPBE": 1.49, "ωB97M-V": -0.03}], "agreement": {"margin": 0.03, "all methods but RPBE": {"on_each_member's_sign": {"agree": 2, "disagree": 1, "too_close_to_tell": 1}, "on_each_pair's_order": {"agree": 6, "disagree": 0}}, "all methods": {"on_each_member's_sign": {"agree": 1, "disagree": 2, "too_close_to_tell": 1}, "on_each_pair's_order": {"agree": 6, "disagree": 0}}, "HSE06-D3(BJ) against r²SCAN+rVV10": {"on_each_member's_sign": {"agree": 2, "disagree": 1, "too_close_to_tell": 1}, "on_each_pair's_order": {"agree": 6, "disagree": 0}, "mean_difference": 0.263, "mean_absolute_difference_as_percent_of_the_mean_size": 70.9, "mean_absolute_difference_in_changes_between_members_as_percent_of_their_mean_size": 18.5}, "rev-vdW-DF2 against r²SCAN+rVV10": {"on_each_member's_sign": {"agree": 2, "disagree": 1, "too_close_to_tell": 1}, "on_each_pair's_order": {"agree": 6, "disagree": 0}, "mean_difference": 0.267, "mean_absolute_difference_as_percent_of_the_mean_size": 72.3, "mean_absolute_difference_in_changes_between_members_as_percent_of_their_mean_size": 9.1}, "ωB97M-V against r²SCAN+rVV10": {"on_each_member's_sign": {"agree": 2, "disagree": 0, "too_close_to_tell": 2}, "on_each_pair's_order": {"agree": 6, "disagree": 0}, "mean_difference": -0.01, "mean_absolute_difference_as_percent_of_the_mean_size": 13.5, "mean_absolute_difference_in_changes_between_members_as_percent_of_their_mean_size": 10.7}, "RPBE against r²SCAN+rVV10": {"on_each_member's_sign": {"agree": 1, "disagree": 2, "too_close_to_tell": 1}, "on_each_pair's_order": {"agree": 6, "disagree": 0}, "mean_difference": 1.45, "mean_absolute_difference_as_percent_of_the_mean_size": 391.9, "mean_absolute_difference_in_changes_between_members_as_percent_of_their_mean_size": 67.3}}}, {"quantity": "the energy for the atom to leave with its ligands, in eV", "methods_and_checks": ["A model of a step in thermal atomic layer etching. Materials and reagents are varied systematically, so this pair needn't be a known or workable etch. Each value is the energy of its equation's right side less the left, so a large positive one is a very unfavourable step. What isn't in square brackets is a gas. Each gas is the one written molecule, though some would condense or form dimers, as those of Al and Ga do strongly. Plane-wave PAW DFT, with no zero-point terms. Learned potentials proposed the structures, r²SCAN+rVV10 converged them, and any other method is a single point on those. RPBE has no dispersion term, so can put a state that dispersion binds, as it does a large adsorbed molecule, far too high. This sort missed our check against the temperatures at which chlorosilanes and TiCl₄ begin to etch fluoride powders, which tests only an order. Over 17 cases, the energy of an atom's whole removal from one flat face in r²SCAN+rVV10 put 28 of 38 like pairs (74%) in the measured order, where the mark was 75% and chance gives 50%. Those cases rest on seven slabs, and no other ligand or sort of surface was tested. With two or more ligands on the atom, one search alone can miss a far lower form. "], "members": [{"member": "GaF₃(01-12) at its fivefold site", "note": "[Ga with 2 hfac] → [vacancy] + GaF(hfac)₂. By a learned potential, the surface with 2 hfac on its Ga atom and 2 F fewer is metastable by about 1.6 eV. In r²SCAN+rVV10 the vacancy can heal by 1.1 eV.", "r²SCAN+rVV10": 4.09, "HSE06-D3(BJ)": 3.05, "rev-vdW-DF2": 2.67, "RPBE": -1.02, "ωB97M-V": 3.97}, {"member": "GaF₃(01-12) at its sixfold site", "note": "[Ga with 2 hfac] → [vacancy] + GaF(hfac)₂. By a learned potential, the surface with 2 hfac on its Ga atom and 2 F fewer is metastable by about 1.0 eV. In r²SCAN+rVV10 the vacancy can heal by 1.0 eV.", "r²SCAN+rVV10": 4.65, "HSE06-D3(BJ)": 3.4, "rev-vdW-DF2": 3.14, "RPBE": -0.84, "ωB97M-V": 4.31}, {"member": "GaF₃(01-12) with one added GaF₃ unit", "note": "[Ga with 2 hfac] → [vacancy] + GaF(hfac)₂. With 2 hfac, the Ga atom has moved 2.2 Å from its site.", "r²SCAN+rVV10": 3.23, "HSE06-D3(BJ)": 2.61, "rev-vdW-DF2": 2.38, "RPBE": 0.35, "ωB97M-V": 3.06}, {"member": "amorphous GaF₃", "note": "[Ga with 2 hfac] → [vacancy] + GaF(hfac)₂. In r²SCAN+rVV10 the vacancy can heal by 0.1 eV. Its own record lists a doubt.", "r²SCAN+rVV10": 2.83, "HSE06-D3(BJ)": 2.24, "rev-vdW-DF2": 1.95, "RPBE": -0.21, "ωB97M-V": 2.71}], "agreement": {"margin": 0.03, "all methods but RPBE": {"on_each_member's_sign": {"agree": 4, "disagree": 0}, "on_each_pair's_order": {"agree": 6, "disagree": 0}}, "all methods": {"on_each_member's_sign": {"agree": 1, "disagree": 3}, "on_each_pair's_order": {"agree": 2, "disagree": 4}}, "HSE06-D3(BJ) against r²SCAN+rVV10": {"on_each_member's_sign": {"agree": 4, "disagree": 0}, "on_each_pair's_order": {"agree": 6, "disagree": 0}, "mean_difference": -0.875, "mean_absolute_difference_as_percent_of_the_mean_size": 23.6, "mean_absolute_difference_in_changes_between_members_as_percent_of_their_mean_size": 38.0}, "rev-vdW-DF2 against r²SCAN+rVV10": {"on_each_member's_sign": {"agree": 4, "disagree": 0}, "on_each_pair's_order": {"agree": 6, "disagree": 0}, "mean_difference": -1.17, "mean_absolute_difference_as_percent_of_the_mean_size": 31.5, "mean_absolute_difference_in_changes_between_members_as_percent_of_their_mean_size": 39.9}, "ωB97M-V against r²SCAN+rVV10": {"on_each_member's_sign": {"agree": 4, "disagree": 0}, "on_each_pair's_order": {"agree": 6, "disagree": 0}, "mean_difference": -0.188, "mean_absolute_difference_as_percent_of_the_mean_size": 5.1, "mean_absolute_difference_in_changes_between_members_as_percent_of_their_mean_size": 11.2}, "RPBE against r²SCAN+rVV10": {"on_each_member's_sign": {"agree": 1, "disagree": 3}, "on_each_pair's_order": {"agree": 2, "disagree": 4}, "mean_difference": -4.13, "mean_absolute_difference_as_percent_of_the_mean_size": 111.6, "mean_absolute_difference_in_changes_between_members_as_percent_of_their_mean_size": 156.6}}}, {"quantity": "the energy of the whole removal from this site, in eV", "methods_and_checks": ["A model of a step in thermal atomic layer etching. Materials and reagents are varied systematically, so this pair needn't be a known or workable etch. Each value is the energy of its equation's right side less the left, so a large positive one is a very unfavourable step. What isn't in square brackets is a gas. Each gas is the one written molecule, though some would condense or form dimers, as those of Al and Ga do strongly. Plane-wave PAW DFT, with no zero-point terms. Learned potentials proposed the structures, r²SCAN+rVV10 converged them, and any other method is a single point on those. RPBE has no dispersion term, so can put a state that dispersion binds, as it does a large adsorbed molecule, far too high. This sort missed our check against the temperatures at which chlorosilanes and TiCl₄ begin to etch fluoride powders, which tests only an order. Over 17 cases, the energy of an atom's whole removal from one flat face in r²SCAN+rVV10 put 28 of 38 like pairs (74%) in the measured order, where the mark was 75% and chance gives 50%. Those cases rest on seven slabs, and no other ligand or sort of surface was tested. With two or more ligands on the atom, one search alone can miss a far lower form. "], "members": [{"member": "GaF₃(01-12) at its fivefold site", "note": "[surface] + 2 Hhfac → [vacancy] + GaF(hfac)₂ + 2 HF. In r²SCAN+rVV10 the vacancy can heal by 1.1 eV.", "r²SCAN+rVV10": 3.68, "HSE06-D3(BJ)": 3.24, "rev-vdW-DF2": 2.95, "RPBE": 1.9, "ωB97M-V": 3.48}, {"member": "GaF₃(01-12) at its sixfold site", "note": "[surface] + 2 Hhfac → [vacancy] + GaF(hfac)₂ + 2 HF. In r²SCAN+rVV10 the vacancy can heal by 1.0 eV.", "r²SCAN+rVV10": 3.59, "HSE06-D3(BJ)": 3.12, "rev-vdW-DF2": 2.84, "RPBE": 1.68, "ωB97M-V": 3.32}, {"member": "GaF₃(01-12) with one added GaF₃ unit", "note": "[surface] + 2 Hhfac → [vacancy] + GaF(hfac)₂ + 2 HF.", "r²SCAN+rVV10": 1.92, "HSE06-D3(BJ)": 1.49, "rev-vdW-DF2": 1.37, "RPBE": 0.56, "ωB97M-V": 1.73}, {"member": "amorphous GaF₃", "note": "[surface] + 2 Hhfac → [vacancy] + GaF(hfac)₂ + 2 HF. In r²SCAN+rVV10 the vacancy can heal by 0.1 eV. Its own record lists a doubt.", "r²SCAN+rVV10": 2.03, "HSE06-D3(BJ)": 1.79, "rev-vdW-DF2": 1.67, "RPBE": 1.3, "ωB97M-V": 1.91}], "agreement": {"margin": 0.03, "all methods but RPBE": {"on_each_member's_sign": {"agree": 4, "disagree": 0}, "on_each_pair's_order": {"agree": 6, "disagree": 0}}, "all methods": {"on_each_member's_sign": {"agree": 4, "disagree": 0}, "on_each_pair's_order": {"agree": 6, "disagree": 0}}, "HSE06-D3(BJ) against r²SCAN+rVV10": {"on_each_member's_sign": {"agree": 4, "disagree": 0}, "on_each_pair's_order": {"agree": 6, "disagree": 0}, "mean_difference": -0.395, "mean_absolute_difference_as_percent_of_the_mean_size": 14.1, "mean_absolute_difference_in_changes_between_members_as_percent_of_their_mean_size": 10.2}, "rev-vdW-DF2 against r²SCAN+rVV10": {"on_each_member's_sign": {"agree": 4, "disagree": 0}, "on_each_pair's_order": {"agree": 6, "disagree": 0}, "mean_difference": -0.597, "mean_absolute_difference_as_percent_of_the_mean_size": 21.3, "mean_absolute_difference_in_changes_between_members_as_percent_of_their_mean_size": 19.7}, "ωB97M-V against r²SCAN+rVV10": {"on_each_member's_sign": {"agree": 4, "disagree": 0}, "on_each_pair's_order": {"agree": 6, "disagree": 0}, "mean_difference": -0.195, "mean_absolute_difference_as_percent_of_the_mean_size": 7.0, "mean_absolute_difference_in_changes_between_members_as_percent_of_their_mean_size": 6.7}, "RPBE against r²SCAN+rVV10": {"on_each_member's_sign": {"agree": 4, "disagree": 0}, "on_each_pair's_order": {"agree": 6, "disagree": 0}, "mean_difference": -1.44, "mean_absolute_difference_as_percent_of_the_mean_size": 51.5, "mean_absolute_difference_in_changes_between_members_as_percent_of_their_mean_size": 57.9}}}]}